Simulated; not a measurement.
{"formula": "Pb2AcPaS6", "space_group": "R3", "property": "band gap", "method": {"name": "HSE06, without phonons or spin–orbit coupling, but for the values that name the coupling", "program": "dft", "known_error": "In our three tests on gaps that end in an empty f level, HSE06 without spin–orbit coupling lay 0 to 1.1 eV above the measured optical gap."}, "notes": ["The change that spin–orbit coupling makes to the gap is from HSE06 made self-consistent with it.", "Coordinates of k are in the reciprocal axes of the conventional cell.", "The remaining notes are on the crystal's structure and ground state.", "Few compounds of Pa have been made, so a missing competing phase is likelier than usual."], "values": {"band_gap_eV": 2.69, "gap_type": "indirect", "valence_top_at": "Γ", "conduction_bottom_at": "zone-boundary point k = (0.5, 0, 0.5)", "least_direct_gap_eV": 2.87, "least_direct_gap_at": "Γ", "band_gap_with_spin_orbit_eV": 2.4, "least_direct_gap_with_spin_orbit_eV": 2.64}, "structure": {"cell": {"a": 7.332, "c": 18.65}, "sites": [["Pb", "3a", 0, 0, 0], ["Pb", "3a", 0, 0, 0.4929], ["Ac", "3a", 0, 0, 0.2084], ["Pa", "3a", 0, 0, 0.6996], ["S", "9b", 0.0011, 0.382, 0.4373], ["S", "9b", 0.0555, 0.6697, 0.2746]], "relaxed_in": "r²SCAN+rVV10", "starting_structure": "a calculated one from the Alexandria database"}, "ground_state": {"method": "r²SCAN+rVV10", "program": "dft", "energy_above_hull_meV_per_atom": 62, "band_gap_eV": 1.84, "band_gap_with_spin_orbit_eV": 1.59, "magnetic_order": "none"}, "run_times": {"this_property": ["HSE06 single point with band energies, 2 runs (10 atoms, bands at 3 k-points): 82 s (16 k-points) and 4.9 min (50 k-points) on 16 vCPUs (Intel Xeon).", "HSE06+SOC single point with band energies (10 atoms, 16 k-points, bands at 3 k-points): 5.3 min on 32 vCPUs (Intel Xeon).", "Together these used 4.5 vCPU-hours."]}}